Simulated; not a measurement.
{"formula": "Nd2Zr2O7", "space_group": "Fd-3m", "property": "sound speeds, the Debye temperature, and rough estimates of the thermal conductivity", "method": {"name": "Christoffel's equation for sound, starting from the crystal as relaxed in revPBE+D3", "program": "dft", "run_in": "revPBE+D3", "by_quantity": ["Debye temperature, longitudinal speed of sound, transverse speed of sound: revPBE+D3, from the elastic constants"], "in_general": "The elastic constants, from strained cells in the ground state's own method, give the speeds and the Debye temperature. Cahill's model gives the conductivity of a glass, and Slack's formula a rough one for the crystal, with no scattering calculated and the anharmonicity guessed from Poisson's ratio. In our test on 51 measured crystals, with r²SCAN's elastic constants, Slack's was typically off by a factor of 2.6, either way. The ground state's own program gives the stresses. Our own scripts fit the elastic constants to them, and apply the published formulas.", "caveats": ["Our PAW files hold the 4f electrons of Nd in the core, as those of a trivalent ion, so its 4f moments and levels are left out unless a method treats that shell by name."]}, "structure": {"origin_choice": 2, "cell": {"a": 10.707}, "sites": [["Nd", "16c", 0, 0, 0], ["Zr", "16d", 0.5, 0.5, 0.5], ["O", "8a", 0.125, 0.125, 0.125], ["O", "48f", 0.4154, 0.125, 0.125]], "relaxed_in": "revPBE+D3", "starting_structure": "a measured one from the Crystallography Open Database"}, "values": {"longitudinal_sound_speed_of_a_polycrystal_in_km/s": 6.68, "shear_sound_speed_of_a_polycrystal_in_km/s": 3.74, "Debye_mean_of_the_sound_speeds_in_km/s": 4.16, "highest_sound_speed_in_any_direction_in_km/s": 6.69, "lowest_sound_speed_in_any_direction_in_km/s": 3.72, "acoustic_impedance_of_a_polycrystal_in_MRayl": 42.2, "Debye_temperature_from_the_elastic_constants_in_K": 515, "least_lattice_thermal_conductivity_at_300_K_by_Cahill's_model_in_W/(m_K)": 1.13, "lattice_thermal_conductivity_at_300_K_by_Slack's_formula_in_W/(m_K)": 9.0}, "notes_on_the_results": {"notes": ["Sound, from the elastic constants by the DFT code's revPBE+D3: in a polycrystal 6.68 km/s lengthwise and 3.74 in shear, from a bulk modulus of 164 GPa, a shear modulus of 88.2 GPa and a density of 6.31 g/cm³. Its acoustic impedance is 42.2 MRayl.", "The three waves' speeds in km/s are 6.67, 3.75 and 3.75 along a. Over all directions they range from 3.72 to 6.69.", "Debye temperature: 515 K, from a mean speed of 4.16 km/s, which is over the single crystal's directions and weights the slowest waves most.", "Cahill's model gives 1.13 W/(m K) at 300 K for the conductivity that its lattice would have as a glass, which is roughly the least that it could have.", "Slack's formula gives 9 W/(m K) at 300 K, for 22 atoms in the primitive cell and a Grüneisen parameter of 1.61, which is only guessed from Poisson's ratio, 0.27. No scattering of phonons was calculated."]}, "run_times": {"this_calculation": ["revPBE+D3 relaxation in a fixed cell for the elastic constants, 2 runs (22 atoms, 4×4×4 k-mesh, 4 steps): 22 to 26 s each on 16 vCPUs."]}}